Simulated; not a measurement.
{"formula": "NiNbO4", "space_group": "C2/m", "property": "orbital make-up of the electronic states", "method": {"name": "r²SCAN+U (U = 2.4 eV on Ni), with Löwdin's projections of the states", "program": "our DFT code", "known_error": "In our tests on eleven compounds of Cr to Ni, VASP's U, which acts on other orbitals than our DFT code's, gave the d states 1 to 9 points more of the valence edge, in one made the lowest empty state another band's, and moved the d states' centre up by up to 0.4 eV and the anion's p down by up to 0.6 in the five where those were compared, while another choice of orbitals often changes a share by 10 to 60% of itself."}, "notes": ["Our DFT code projects the states on free atoms' orbitals, made orthogonal by Löwdin's method, and our own script averages over energy, so counts and shares are approximate.", "A shell's centre is the mean energy of the middle 80% of its filled states, over all its element's atoms, and its marks are the means around their 10% and 90% points. Its count includes its share of the bonds, so a formally empty shell has one too.", "What a shell has below the lowest energy that is counted, as in the 2s bands of N, O and F, is left out, so its count can be short.", "Energies are from the Fermi level, and states are counted down to −12 eV. A shell may have gaps between its marks, so its centre is a mean and needn't be a level. Weight in a distant band can pull a mark far out, and the centre too.", "The U lowers the filled states of the shell that it acts on and raises the empty ones, so these figures depend on its size.", "Densities of states are of both spins, and are converged to about 5%, except beside narrow peaks and in dips. Those at the Fermi level are averaged over about 0.1 eV, so beside a steep edge they take in its tail.", "The rest of the states lies in shells that aren't named, such as most elements' outer s, or in no orbital, as between the atoms. Most metals' empty p shells aren't projected on, so their neighbours' counts and shares take in part of that weight.", "The remaining notes are on the crystal's structure and ground state.", "r²SCAN+U can choose the wrong magnetic order, or give one to a crystal that really has none."], "caution": "The crystal's structure or ground state is in some doubt; see the notes after the results.", "values": {"filled_shells": {"Ni 3d": {"electrons_per_atom": 8.0, "centre_eV": -3.58, "lower_mark_eV": -5.9, "upper_mark_eV": -1.4}, "Nb 4d": {"electrons_per_atom": 2.5, "centre_eV": -4.12, "lower_mark_eV": -6.0, "upper_mark_eV": -1.9}, "O 2p": {"electrons_per_atom": 4.9, "centre_eV": -3.17, "lower_mark_eV": -5.8, "upper_mark_eV": -1.1}}, "states_at_the_fermi_level_per_eV_per_atom": 0.22, "mean_states_per_eV_per_atom_in_ranges_from_the_fermi_level": {"−1.5 to 0 eV": 0.56, "−0.3 to 0 eV": 0.25, "0 to 0.3 eV": 0.16, "0 to 1.5 eV": 0.11}, "shares_at_the_fermi_level_percent": {"O 2p": 62, "Ni 3d": 30, "Nb 4d": 3, "the rest": 5}, "states_at_the_fermi_level_per_eV_per_atom_of_its_element": {"Ni 3d": 0.39, "Nb 4d": 0.045, "O 2p": 0.2}}, "structure": {"cell": {"a": 12.49, "b": 3.823, "c": 6.468, "beta": 108.92}, "sites": [["Ni", "4i", 0.2034, 0, 0.3257], ["Nb", "4i", 0.1037, 0, 0.7317], ["O", "4i", 0.0534, 0, 0.3634], ["O", "4i", 0.1425, 0, 0.0244], ["O", "4i", 0.2617, 0, 0.6369], ["O", "4i", 0.3619, 0, 0.2992]], "relaxed_in": "r²SCAN+U (U = 2.4 eV on Ni)", "starting_structure": "a calculated one from the Alexandria database"}, "ground_state": {"method": "r²SCAN+U", "program": "our DFT code", "energy_above_hull_meV_per_atom": 105, "magnetic_order": "ferromagnetic"}, "notes_on_the_results": {"notes": ["Within 1.5 eV of the Fermi level the density of states, per eV and atom and averaged over about 0.1 eV, is highest (1.18) at −1.35 eV. Within 1.5 eV of the Fermi level it is lowest (0.000) at the upper end of that range.", "The remaining notes are on the crystal's structure and ground state.", "The electrons with a U may settle in several states, and this is the lowest that a search found in this cell.", "The crystal comes out as a metal with its U, which suits insulators: a U favours moments, and an order of charges or orbitals that would open a gap can be missed."]}, "run_times": {"this_property": ["Our DFT code, r²SCAN+U single point with density of states (12 atoms, 600 k-points, 3,564-point k-mesh for the density of states, spin-polarised): 2.0 min on 16 vCPUs (AMD EPYC)."]}}